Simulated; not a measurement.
{"formula": "Na3NpV2S6", "space_group": "C2/m", "property": "effective masses", "method": {"name": "r²SCAN without spin–orbit coupling or phonons, as the bare bands' conductivity masses, averaged over each edge's carriers at 300 K", "program": "The DFT code and BoltzTraP2 26.3.1"}, "notes": ["A carrier's mass is the harmonic mean over directions.", "The distance to the next band is the least at one k-point, among the states within 0.1 eV of the edge.", "A density-of-states mass is that of one band with both spins which would hold as many carriers.", "The moments are held in their order, which a real crystal may have lost at 300 K. Another order, even of nearly the same energy, can halve or double a heavy mass.", "Values are capped at 50 mₑ. A heavier mass is only rough, and the interpolation's noise can make it far too light.", "The calculated cell is nearly 2 copies of a smaller one. That folds the bands, so the next band can be the same one, brought from another wavevector.", "In reality an actinide's 5f bands are much changed by spin–orbit coupling and by correlation, which are left out, so the figures for any edge that is made of them are only a rough guide.", "The remaining notes are on the crystal's structure and ground state.", "A partly filled 5f shell has several states in r²SCAN, and a calculation can end in one that is up to 0.1 eV per atom above the lowest, with another gap and another ranking of the magnetic orders.", "The ground state's moments on neptunium are the spins alone, without the orbital moments that spin–orbit coupling brings. The real moments on neptunium, and their order, may be quite different, or they may vanish.", "r²SCAN puts the filled 5f levels of neptunium too high and the empty ones too low, so the real gap may be much wider than r²SCAN's.", "r²SCAN can choose the wrong magnetic order, or give one to a crystal that really has none."], "caution": "Some of these results are doubtful; see the notes after them.", "values": {"electron_mass_mₑ": 41, "electron_masses_by_direction_mₑ": {"at 11° from [10−1]": 21, "along b": "over 50", "at 16° from [101]": "over 50"}, "electron_density_of_states_mass_mₑ": 11, "effective_density_of_conduction_states_at_300_K_per_cm3": 8.9e+20, "distance_to_the_next_conduction_band_of_its_spin_eV": 0.0, "distance_to_the_conduction_bottom_of_the_other_spin_eV": 1.09, "hole_mass_mₑ": 3.8, "hole_masses_by_direction_mₑ": {"at 7° from a": 2.1, "at 7° from the normal to the ab plane": 3.5, "along b": 44}, "hole_density_of_states_mass_mₑ": 2.9, "effective_density_of_valence_states_at_300_K_per_cm3": 1.2e+20, "distance_to_the_next_valence_band_of_its_spin_eV": 0.01, "distance_to_the_valence_top_of_the_other_spin_eV": 1.27}, "structure": {"cell": {"a": 6.403, "b": 11.21, "c": 6.959, "beta": 108.06}, "sites": [["Na", "2a", 0, 0, 0], ["Na", "4g", 0, 0.3372, 0], ["Np", "2d", 0, 0.5, 0.5], ["V", "4h", 0, 0.1716, 0.5], ["S", "4i", 0.2161, 0, 0.7119], ["S", "8j", 0.2502, 0.3237, 0.7165]], "relaxed_in": "r²SCAN", "starting_structure": "a calculated one from the Alexandria database"}, "ground_state": {"method": "r²SCAN", "program": "dft", "energy_above_hull_meV_per_atom": 0, "magnetic_order": "ferromagnetic"}, "notes_on_the_results": {"notes": ["Electrons: 21.4 mₑ at 11° from [10−1], 56 along b and 110 at 16° from [101], with a harmonic mean of 40.7. Their density-of-states mass, that of one band with both spins which would hold as many carriers as all their valleys do, is 10.8 mₑ. At the edge's own wavevector, the next band of its spin lies 0.09 eV higher. Among the states within 0.1 eV of the edge, that vertical distance falls to zero. The other spin's edge lies about 1.09 eV higher.", "The gap of these bands, 0.30 eV, is well under HSE06's, 0.83, so their edges may be other states than the real ones, or have other shapes.", "The real crystal may be a metal, without these band edges.", "A check of the slopes at some points suggests that the interpolation makes the electrons about 11% too heavy.", "The remaining notes are on the crystal's structure and ground state.", "A distortion to a lower symmetry shifts atoms by up to 0.10 Å, which is averaged out in the structure that is given."], "on_the_method": {"known_error": "We have no test on magnets or on bands as narrow as its electrons' and holes', whose masses depend strongly on the functional, and whose real carriers often hop as small polarons."}}, "run_times": {"this_property": ["r²SCAN single point with band energies, 6 runs (24 atoms, 90 k-points, spin-polarised): from 74 s (bands at 56 k-points) to 5.3 min (bands at 320 k-points) on 16 vCPUs (Intel Xeon), summing to 17 min.", "BoltzTraP2, band interpolation and Boltzmann transport (24 atoms, 11 bands, 215 irreducible k-points): 7 s on 4 vCPUs (AMD EPYC).", "Together these used 4.6 vCPU-hours."]}}